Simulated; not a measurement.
{"formula": "LuCoO2", "space_group": "R-3m", "property": "electric field gradients and quadrupole couplings", "method": {"name": "r²SCAN+U (U = 2.3 eV on Co)", "program": "dft", "known_error": "In our tests on 74 crystals, none a known magnet or with a U, 83 quadrupole couplings lay typically 10% from the measured ones, but small ones can be far off, and in four salts with nearly degenerate d orbitals Fe's Mössbauer splittings were mostly 1.6 to 3 times too large."}, "notes": ["The gradients are for atoms at rest. Vzz is the tensor's principal value of largest size. A coupling is the size of eQVzz/h, for the isotope's tabulated quadrupole moment Q (Stone, IAEA, INDC(NDS)-0833, 2021).", "Spin–orbit coupling is left out, which can move the gradients at and beside Lu. In our tests it moved some heavy elements' by next to nothing, and Bi's in Bi₂Se₃ by over half.", "The gradients are those of the magnetic state, whose order, uneven filling of the orbitals or slight distortion can give a site a gradient or an asymmetry that the structure's symmetry forbids. Where it makes a site's atoms differ, the largest is given. An NQR line leaves out the hyperfine field of that order, which would split it.", "The remaining notes are on the crystal's structure and ground state.", "In our tests on oxides, the gap in r²SCAN with a U missed measured ones by 0.5 eV on average, and was about as often too wide as too narrow.", "r²SCAN+U can choose the wrong magnetic order, or give one to a crystal that really has none."], "caution": "The crystal's structure or ground state is in some doubt; see the notes after the results.", "structure": {"cell": {"a": 3.444, "c": 17.181}, "sites": [["Lu", "3a", 0, 0, 0], ["Co", "3b", 0, 0, 0.5], ["O", "6c", 0, 0, 0.3924]], "relaxed_in": "r²SCAN+U (U = 2.3 eV on Co)", "starting_structure": "a calculated one from the Alexandria database"}, "values": {"sites": {"Lu": {"Vzz_1e21_V_per_m2": 24.9, "asymmetry": 0.0, "isotope": "175Lu", "quadrupole_coupling_size_MHz": 2105, "highest_NQR_line_MHz": 451}, "Co": {"Vzz_1e21_V_per_m2": -5.53, "asymmetry": 0.0, "Vzz_axis": "along c (towards a neighbouring O)", "isotope": "59Co", "quadrupole_coupling_size_MHz": 56.1, "highest_NQR_line_MHz": 12.0}, "O": {"Vzz_1e21_V_per_m2": 3.03, "asymmetry": 0.01, "isotope": "17O", "quadrupole_coupling_size_MHz": 1.87, "highest_NQR_line_MHz": 0.562}}}, "ground_state": {"method": "r²SCAN+U", "program": "dft", "energy_above_hull_meV_per_atom": 227, "magnetic_order": "antiferromagnetic"}, "notes_on_the_results": {"notes": ["By Löwdin's projections, Co's d orbitals hold 7.55 electrons, and dxy + dx²−y² − (dxz + dyz)/2 − dz² is +0.53, with z along the axis of Vzz. These counts move charge from anions to cations, so they compare only between sites with like neighbours, and to about 0.03 electron. A positive imbalance makes Vzz more positive, but uneven p orbitals, which aren't counted, often outweigh it.", "The remaining notes are on the crystal's structure and ground state.", "The lowest calculated mixture of competing phases rests on the fitted energy of Co, with which that metal's compounds are usually off by 0.1 eV for each of its atoms, and seldom by over 0.3. Alloys and other metal-rich compounds of Co are left out in r²SCAN+U, and one of them might lower the mixture.", "The electrons with a U may settle in several states, and this is the lowest that a search found in this cell."]}, "run_times": {"this_property": ["r²SCAN+U single point with electric field gradients (8 atoms, 392 k-points, spin-polarised): 24 s on 16 vCPUs (Intel Xeon).", "r²SCAN+U single point (8 atoms, 392 k-points, spin-polarised): 48 s on 16 vCPUs (Intel Xeon).", "Together these used 19 vCPU-minutes."]}}